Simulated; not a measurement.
{"formula": "Sr2NbVO6", "space_group": "C2/m", "property": "effective masses", "method": {"name": "r²SCAN+U without spin–orbit coupling or phonons, as the bare bands' conductivity masses, averaged over each edge's carriers at 300 K", "program": "The DFT code and BoltzTraP2 26.3.1"}, "notes": ["A carrier's mass is the harmonic mean over directions.", "The distance to the next band is the least at one k-point, among the states within 0.1 eV of the edge.", "The moments are held in their order, which a real crystal may have lost at 300 K. Another order, even of nearly the same energy, can halve or double a heavy mass.", "Values are capped at 50 mₑ. A heavier mass is only rough, and the interpolation's noise can make it far too light.", "The calculated cell is nearly 2 copies of a smaller one. That folds the bands, so the next band can be the same one, brought from another wavevector.", "These masses can depend strongly on the U, and with the same U two codes differed by a quarter in one of our tests. Real carriers in such a crystal may hop as small polarons, which are left out.", "The remaining notes are on the crystal's structure and ground state.", "The crystal's structure is within 0.1 Å of space group I4/m.", "In our tests on oxides, the gap in r²SCAN with a U missed measured ones by 0.5 eV on average, and was about as often too wide as too narrow.", "r²SCAN+U can choose the wrong magnetic order, or give one to a crystal that really has none."], "caution": "Some of these results are doubtful; see the notes after them.", "structure": {"cell": {"a": 7.921, "b": 7.999, "c": 7.852, "beta": 90.01}, "sites": [["Sr", "8j", 0.2497, 0.2498, 0.2498], ["Nb", "2a", 0, 0, 0], ["Nb", "2d", 0, 0.5, 0.5], ["V", "2b", 0, 0.5, 0], ["V", "2c", 0, 0, 0.5], ["O", "4g", 0, 0.2454, 0], ["O", "4h", 0, 0.249, 0.5], ["O", "4i", 0.0314, 0, 0.7489], ["O", "4i", 0.2508, 0, 0.0313], ["O", "4i", 0.2546, 0, 0.4675], ["O", "4i", 0.4681, 0, 0.7508]], "relaxed_in": "r²SCAN+U (U = 1 eV on V)", "starting_structure": "a calculated one from the Alexandria database"}, "values": {"electron_mass_mₑ": 0.88, "electron_masses_by_direction_mₑ": {"along b": 0.59, "along c": 0.59, "along a": "over 50"}, "electron_density_of_states_mass_mₑ": 2.0, "effective_density_of_conduction_states_at_300_K_per_cm3": 7.1e+19, "distance_to_the_next_conduction_band_of_its_spin_eV": 0.36, "hole_mass_mₑ": 4.4, "hole_masses_by_direction_mₑ": {"along c": 2.4, "along a": 6.2, "along b": 9.1}, "hole_density_of_states_mass_mₑ": 11, "effective_density_of_valence_states_at_300_K_per_cm3": 9.3e+20, "distance_to_the_next_valence_band_of_its_spin_eV": 0.0}, "ground_state": {"method": "r²SCAN+U", "program": "dft", "energy_above_hull_meV_per_atom": 0, "magnetic_order": "antiferromagnetic"}, "notes_on_the_results": {"notes": ["Electrons: 0.59 mₑ along b, 0.59 along c and 780 along a, with a harmonic mean of 0.88. Their density-of-states mass, with all bands and valleys, is 1.99 mₑ. At the edge's own wavevector, the next band of its spin lies 0.46 eV higher. Among the states within 0.1 eV of the edge, that vertical distance falls to about 0.36 eV.", "Two bands of one spin meet at the valence top.", "The gap of these bands, 0.87 eV, is well under HSE06's, 2.00, but HSE06 can overstate the gaps of such compounds, so either may be the nearer.", "The interpolation failed our checks on a uniform k-mesh of 108 points, so these masses are from one of 288, with any finer points near the band edges.", "The remaining notes are on the crystal's structure and ground state.", "The crystal's relaxation began in space group P2_1/c with 20 atoms in the primitive cell, and didn't keep that symmetry."], "on_the_method": {"known_error": "We have no test on magnets or on bands as narrow as its holes', whose masses depend strongly on the functional and the U, and whose real carriers often hop as small polarons."}}, "run_times": {"this_property": ["r²SCAN+U single point with band energies, 13 runs (40 atoms, 96 k-points, spin-polarised): from 1.7 min (bands at 56 k-points) to 5.0 min (bands at 320 k-points) on 16 vCPUs (AMD EPYC), summing to 45 min.", "BoltzTraP2, band interpolation and Boltzmann transport (40 atoms, 12 bands, 585 irreducible k-points): 6 s on 4 vCPUs (Intel Xeon).", "BoltzTraP2, band interpolation and Boltzmann transport (40 atoms, 12 bands, 2,014 irreducible k-points): 2.2 min on 32 vCPUs (AMD EPYC).", "Together these used 13 vCPU-hours."]}}